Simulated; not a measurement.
{"property": "migration barrier of a dopant or an impurity", "host": "Ru", "host_structure": "hcp", "guest": "Mg", "defect": "Mg on a site of Ru, paired with a vacancy of Ru", "definition": "The highest point of the lowest path that was found on which the guest can travel without end in at least one direction, counted from the defect's lowest form (a form is a relaxed local minimum). As for diffusion in equilibrium, the path needn't pass through that form, though a guest that starts there has to get out of it first. Only paths on which the vacancy stays within 3.8 Å of the guest's site count, so the path has any way that the vacancy needs round the guest as well as their exchange. It leaves out the energy to form the vacancy.", "method": "Plane-wave PAW DFT in our DFT code, on the host's r²SCAN lattice, with the supercell fixed and all atoms free. Forms were relaxed from many starts and joined by climbing-image elastic bands, in r²SCAN at 420 eV, in 96 sites with 2×2×2 k-points. In all it took 8 relaxations and 17 bands in r²SCAN. r²SCAN's barrier is from single points on the deciding structures, at 520 eV with 4×4×4 k-points. It has no spin polarisation. There is no zero-point, thermal, spin–orbit or added dispersion term.", "known_errors": "r²SCAN missed 10 measured activation energies of solutes in Cu and Al by 0.23 eV on average (at worst 0.56 too low). No other host was checked. The search can miss a lower form or path. A second one, with other random starts and twice the effort, moved 3 of 97 barriers by over 0.1 eV. VASP, on the same structures, came within 0.02 eV of 18 r²SCAN barriers of closed-shell defects in hosts with a gap, on average, and 0.11 at worst.", "migration_barrier_eV": {"r2SCAN": 2.31}, "r2SCAN_barrier_is_for_travel": "in all three dimensions", "highest_hop_in_which_the_guest_moves": {"top_over_the_lowest_form_eV": {"r2SCAN": 0.73}, "top_over_its_own_lower_end_in_r2SCAN_as_relaxed_eV": 0.71}, "diffusion_by_thermal_vacancies": {"about": "The activation energy is the formation energy, less the binding (positive if they attract), plus the migration barrier, all in r²SCAN.", "r2SCAN_vacancy_formation_eV": 2.89, "r2SCAN_binding_of_the_lowest_pair_eV": 0.32, "r2SCAN_activation_energy_eV": 4.88}, "directions": {"about": "These are r²SCAN's as relaxed, and those by extent count from form A. Directions and planes are in the conventional cell, and stand for their equivalents, which together may span more dimensions than one path does. All but the lowest had a lighter search, and so are upper bounds.", "r2SCAN_barriers_by_extent_of_travel_eV": {"in all three dimensions": 2.35}}, "path": {"about": "Structures and energies here are r²SCAN's as relaxed, before the final single points, and energies count from form A. A letter stands for all of a form's copies by symmetry, and a hop may be taken either way. Up to five of the lowest forms are listed, with those on the path. Other atoms than those named may lie well off their sites.", "forms": {"A": {"r2SCAN_energy_eV": 0.0, "is": "Mg on a site of Ru, with a site of Ru empty 2.6 Å from its own. Nearest to the guest are 11 Ru at 2.65 to 2.81 Å."}, "B": {"r2SCAN_energy_eV": 0.12, "is": "Mg on a site of Ru, with a site of Ru empty 2.7 Å from its own. Nearest to the guest are 11 Ru at 2.66 to 2.88 Å."}, "C": {"r2SCAN_energy_eV": 0.39, "is": "Mg on a site of Ru, with a site of Ru empty 3.8 Å from its own. Nearest to the guest are 12 Ru at 2.68 to 2.75 Å."}}, "hops": [{"hop": 1, "between": ["A", "B"], "largest_moves": "Ru by 2.7 Å", "r2SCAN_energies_along_it_eV": [0.0, 0.42, 1.77, 2.35, 1.98, 1.22, 0.55, 0.17], "is_the_highest": true}, {"hop": 2, "between": ["A", "A"], "largest_moves": "Mg by 2.3 Å", "r2SCAN_energies_along_it_eV": [0.0, 0.18, 0.57, 0.71, 0.55, 0.17, 0.0]}], "a_sequence_of_hops_that_repeats": [1, 1, 2], "at_the_highest_saddle": "Nearest to the guest are 11 Ru at 2.50 to 2.85 Å."}, "r2SCAN_as_relaxed_by_sites_in_the_supercell_eV": {"96": 2.35}, "structures": {"about": "The cells are the host's r²SCAN ones. The atoms are those within 4.5 Å of the guest, in Å from it, as r²SCAN relaxed them. The saddle needn't lie beside the lowest form.", "space_group": "P6_3/mmc (194)", "conventional_cell_ang": [[2.704, 0.0, 0.0], [-1.352, 2.342, 0.0], [0.0, 0.0, 4.261]], "supercell_ang": [[10.817, 0.0, 0.0], [-5.408, 9.368, 0.0], [0.0, 0.0, 12.784]], "lowest_form": ["Mg 0.00 0.00 0.00", "Ru -0.10 1.64 2.08", "Ru -1.47 -0.73 2.08", "Ru 1.32 -2.33 -0.14", "Ru 2.68 0.02 -0.14", "Ru 1.30 2.40 -0.11", "Ru -1.43 -2.32 -0.11", "Ru 1.29 -0.74 -2.29", "Ru -0.08 1.61 -2.29", "Ru -1.43 -0.74 -2.28", "Ru -1.44 2.41 -0.13", "Ru -2.80 0.05 -0.13", "Ru 2.61 1.59 2.00", "Ru -0.07 -3.06 2.00", "Ru -2.78 1.61 2.00", "Ru 2.62 1.60 -2.24", "Ru -0.08 -3.07 -2.24", "Ru -2.78 1.60 -2.25", "Ru -0.05 0.03 4.13", "Ru -0.07 0.04 -4.37"], "highest_saddle": ["Mg 0.00 0.00 0.00", "Ru 2.19 -0.43 1.14", "Ru -1.26 -0.80 -2.14", "Ru 0.14 1.58 -2.12", "Ru -2.66 0.00 0.05", "Ru -1.22 -0.78 2.24", "Ru -1.25 2.36 0.06", "Ru 1.51 -0.78 -2.09", "Ru 0.18 1.54 2.21", "Ru -1.24 -2.39 0.07", "Ru 1.52 2.32 0.08", "Ru 1.45 -2.45 0.00", "Ru -2.57 1.55 -2.07", "Ru -2.56 1.56 2.19", "Ru 0.10 -3.13 -2.08", "Ru 2.82 1.52 -2.05", "Ru 0.13 -3.12 2.19", "Ru 2.86 1.66 2.26", "Ru 0.14 -0.01 -4.18", "Ru 0.17 -0.02 4.32"]}, "warnings_in_any_run_including_those_set_aside": {"cutoff_below_recommended": "The cutoff of 420 eV is below the recommended 500 eV.", "neb_end_point": "The last end point has a residual force of 0.171 eV/Å, so the barrier from this end point is underestimated."}, "run_times": ["a stretch of the search, which is many r²SCAN relaxations and elastic bands, in our DFT code, 2 runs (95 atoms): 3,573 to 6,237 s each on 16 vCPUs (AMD EPYC).", "r²SCAN single point, at the higher cutoff and on the finer mesh, in our DFT code, 7 runs (95 atoms): 266 to 366 s each on 16 vCPUs (AMD EPYC).", "r²SCAN relaxation and single point of a cell without the pair, in our DFT code, 3 runs (95 to 96 atoms): 349 to 405 s each on 16 vCPUs (AMD EPYC)."]}